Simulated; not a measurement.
{"formula": "Ac4SeS5", "space_group": "Immm", "property": "band gap", "method": {"name": "HSE06, without phonons or spin–orbit coupling, but for the values that name the coupling", "program": "dft", "known_error": "In our tests on 150 semiconductors to which it gave 1 to 4 eV, HSE06 missed the measured gap by 0.3 eV on average, and was up to about 1 eV too narrow in ionic ones."}, "notes": ["HSE06's band edges were sought on its k-mesh, at points where the ground state's bands lie at or near their edges, and where its own levels pointed to a narrower gap. So a place that symmetry doesn't fix is usually taken from those bands, and is only rough.", "The change that spin–orbit coupling makes to the gap is from HSE06 made self-consistent with it.", "Coordinates of k are in the reciprocal axes of the conventional cell."], "structure": {"cell": {"a": 4.497, "b": 8.27, "c": 17.1}, "sites": [["Ac", "4g", 0, 0.2378, 0], ["Ac", "4i", 0, 0, 0.2871], ["Se", "2c", 0.5, 0.5, 0], ["S", "2b", 0, 0.5, 0.5], ["S", "8l", 0, 0.2719, 0.1683]], "relaxed_in": "r²SCAN+rVV10", "starting_structure": "a calculated one from the Alexandria database"}, "values": {"band_gap_eV": 1.9, "gap_type": "indirect, but nearly direct", "valence_top_at": "near k = (0, 0.5, 0)", "conduction_bottom_at": "zone-boundary point k = (0, 0, 1)", "least_direct_gap_eV": 1.92, "least_direct_gap_at": "zone-boundary point k = (0, 0, 1)", "band_gap_with_spin_orbit_eV": 1.88, "least_direct_gap_with_spin_orbit_eV": 1.9}, "ground_state": {"method": "r²SCAN+rVV10", "program": "dft", "energy_above_hull_meV_per_atom": 112, "band_gap_eV": 1.41, "band_gap_with_spin_orbit_eV": 1.42, "magnetic_order": "none"}, "run_times": {"this_property": ["HSE06 single point with band energies (10 atoms, 48 k-points, bands at 4 k-points): 30 s on 32 vCPUs (Intel Xeon).", "HSE06 single point with band energies (10 atoms, 15 k-points, bands at 3 k-points): 17 s on 16 vCPUs (Intel Xeon).", "HSE06+SOC single point with band energies (10 atoms, 15 k-points, bands at 3 k-points): 12 min on 32 vCPUs (Intel Xeon).", "Together these used 6.9 vCPU-hours."]}}